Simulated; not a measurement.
{"formula": "AgRuF5", "space_group": "C2/c", "property": "Bader charges", "method": {"name": "r²SCAN, with Bader's analysis of the density", "program": "our DFT code", "known_error": "In our tests on over 100 crystals, our DFT code's and VASP's mean charges of an element differed by 0.01 e in the median, and by about 0.3 e at most, in perchlorates, where our DFT code's match a calculation with all the electrons."}, "notes": ["Sites are numbered by element in the order of the structure's list, and are given only where an element's atoms differ by 0.05 e or more.", "A Bader charge is not an oxidation state: in a salt it's usually smaller, and in an alloy it also counts how the atoms share the space.", "Our own script averages the atoms' charges, and gives any maximum of the density on a bond between two like atoms of a non-metal or metalloid to those atoms.", "The remaining notes are on the crystal's structure and ground state.", "r²SCAN can choose the wrong magnetic order, or give one to a crystal that really has none."], "caution": "The crystal's structure or ground state is in some doubt; see the notes after the results.", "structure": {"cell": {"a": 9.015, "b": 6.755, "c": 7.583, "beta": 111.43}, "sites": [["Ag", "4e", 0, 0.4711, 0.25], ["Ru", "4a", 0, 0, 0], ["F", "4e", 0, 0.0874, 0.25], ["F", "8f", 0.0519, 0.2776, 0.9847], ["F", "8f", 0.2158, 0.0645, 0.6117]], "relaxed_in": "r²SCAN", "starting_structure": "a calculated one from the Alexandria database"}, "values": {"mean_charges_e": {"Ag": 0.9, "Ru": 2.19, "F": -0.62}, "charges_of_unlike_sites_e": {"F1": -0.61, "F2": -0.65, "F3": -0.59}, "mean_basin_volumes_Å3": {"Ag": 19.4, "Ru": 11.0, "F": 15.0}}, "ground_state": {"method": "r²SCAN", "program": "our DFT code", "energy_above_hull_meV_per_atom": 15, "magnetic_order": "antiferromagnetic"}, "notes_on_the_results": {"notes": ["The remaining notes are on the crystal's structure and ground state.", "The crystal lies 15 meV per atom above another structure of this formula, one built by analogy with a form of AgGeF₅, in space group C2/c too but with its atoms arranged differently.", "Without a U, the gap in r²SCAN of a compound with moments on an open d shell can be several times too narrow.", "The ground state leaves out spin–orbit coupling, which is strong on Ru, and can change or remove the moments, and with them the order and any gap."]}, "run_times": {"this_property": ["Our DFT code, r²SCAN single point with Bader charges (14 atoms, 192 k-points, spin-polarised): 38 s on 16 vCPUs (AMD EPYC)."]}}